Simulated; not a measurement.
{"formula": "CaTiN2", "space_group": "Pmmn", "property": "Bader charges", "method": {"name": "r²SCAN, with Bader's analysis of the density", "program": "our DFT code", "known_error": "In our tests on over 100 crystals, our DFT code's and VASP's mean charges of an element differed by 0.01 e in the median, and by about 0.3 e at most, in perchlorates, where our DFT code's match a calculation with all the electrons."}, "notes": ["Sites are numbered by element in the order of the structure's list, and are given only where an element's atoms differ by 0.05 e or more.", "A Bader charge is not an oxidation state: in a salt it's usually smaller, and in an alloy it also counts how the atoms share the space.", "Our own script averages the atoms' charges, and gives any maximum of the density on a bond between two like atoms of a non-metal or metalloid to those atoms."], "structure": {"origin_choice": 2, "cell": {"a": 3.633, "b": 3.905, "c": 7.531}, "sites": [["Ca", "2a", 0.25, 0.25, 0.1503], ["Ti", "2a", 0.25, 0.25, 0.5926], ["N", "2a", 0.25, 0.25, 0.8361], ["N", "2b", 0.25, 0.75, 0.5249]], "relaxed_in": "r²SCAN", "starting_structure": "a measured one from the Crystallography Open Database"}, "values": {"mean_charges_e": {"Ca": 1.5, "Ti": 1.98, "N": -1.74}, "charges_of_unlike_sites_e": {"N1": -1.78, "N2": -1.7}, "mean_basin_volumes_Å3": {"Ca": 13.0, "Ti": 7.8, "N": 16.3}}, "ground_state": {"method": "r²SCAN", "program": "our DFT code", "energy_above_hull_meV_per_atom": 0, "magnetic_order": "none"}, "notes_on_the_results": {"notes": ["The remaining notes are on the crystal's structure and ground state.", "At its size, the gap in r²SCAN is typically 20 to 40% too narrow, by our tests, and can be under half the real one."]}, "run_times": {"this_property": ["Our DFT code, r²SCAN single point with Bader charges (8 atoms, 392 k-points): 12 s on 4 vCPUs (Intel Xeon)."]}}